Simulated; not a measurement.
{"formula": "ThMn2Ge2", "space_group": "I4/mmm", "property": "magnetic ground state among collinear orders", "method": {"name": "r²SCAN", "program": "our DFT code", "known_error": "On metals of V to Ni other than oxides and halides in our tests, it told rightly whether a magnet has a net moment or is an antiferromagnet in 82 of 96, made strong magnets' net moments 14% too large on average, and gave moments to 13 of 22 that have no magnetic order. Its competing phases and elements may have used one too. Put on one zero, their energies agreed within 0.13 meV per atom in nine of ten, but about one magnetic run in fifty ended in another state."}, "notes": ["The moments are spins alone, and a site's is that within a sphere whose radius is about 0.4 of its atom's shortest bond.", "The values with spin–orbit coupling rest on a further run, with no atom moved and the spins started along c. All the others leave it out.", "r²SCAN can give a metal moments that are too large, or that the real one lacks, and can choose the wrong order.", "r²SCAN's large moments on Mn made several metals' volumes over 5% too large in our tests."], "caution": "Some of these results are doubtful; see the notes after them.", "values": {"magnetic_order": "antiferromagnetic", "kind_of_order_is_decided_in_this_method": true, "net_moment_μB_per_formula_unit": 0.0, "site_moments_μB": {"Mn": [3.6, -3.6]}, "with_spin_orbit": {"sizes_of_spin_moments_μB": {"Mn": 3.6}}, "without_it_on_the_same_k_points": {"sizes_of_spin_moments_μB": {"Mn": 3.61}}, "list_of_orders": [{"order": "the ground state's order (spins opposed in all of the Mn–Mn pairs at 2.94 Å and none at 5.49 Å)", "energy_meV_per_magnetic_atom": -128}, {"order": "spins opposed in half of the Mn–Mn pairs at 2.94 Å and half at 5.49 Å", "energy_meV_per_magnetic_atom": -64}, {"order": "spins opposed in all of the Mn–Mn pairs at 2.94 Å and all at 5.49 Å", "energy_meV_per_magnetic_atom": -22}, {"order": "parallel spins", "energy_meV_per_magnetic_atom": 0}]}, "structure": {"cell": {"a": 4.115, "c": 11.139}, "sites": [["Th", "2a", 0, 0, 0], ["Mn", "4d", 0, 0.5, 0.25], ["Ge", "4e", 0, 0, 0.3827]], "relaxed_in": "r²SCAN", "starting_structure": "a calculated one from the Materials Project"}, "ground_state": {"method": "r²SCAN", "program": "our DFT code", "energy_above_hull_meV_per_atom": 0}, "repeats": [{"of": "relaxation and ground state", "report": ["VASP relaxed ThMn₂Ge₂ again in r²SCAN, from our DFT code's structure but with its own starting spins, with VASP's own PAW files and energies of the elements. Our DFT code's values are in brackets.", "It has space group I4/mmm, with a = 4.116 Å (4.115 Å), c = 11.143 Å (11.139 Å), and no atom shifted by more than 0.001 Å within the cell.", "Formation energy: −0.602 eV per atom (−0.599).", "Volume: 18.87 Å³ per atom (18.86).", "Gap: 0.00 eV (0.00).", "Net moment: 0.00 μB per formula unit (0.00).", "Largest site moment: 3.61 μB (3.60).", "Magnetism: antiferromagnetic, with no net moment. Spins are opposed in all of the Mn–Mn pairs at 2.91 Å and in none at 4.12 Å. The spins form alternating (100) layers, 2.1 Å apart. The moments within atomic spheres, whose radii are about 0.4 of each atom's shortest bond and so grow with it, are Mn ±3.61 μB.", "This is the lowest state found from eight collinear starts. On the structure relaxed from parallel spins, rougher runs with fewer k-points give the states these energies in meV per Mn, by the share of Mn–Mn pairs that are opposed: this order (all at 2.94 Å and none at 5.51 Å), −121; half at 2.94 Å and half at 5.51 Å, −61; all at 2.94 Å and all at 5.51 Å, −21; parallel, 0. With each relaxed and with the full k-points, this state lies 132 meV per Mn below parallel spins. The list leaves out further states, from +10.1 up."], "run_times": {"this_calculation": ["VASP, r²SCAN single point, 10 runs (spin-polarised): from 69 s (5 atoms, 75 k-points, light settings) to 16 min (10 atoms, 128 k-points, light settings) on 4 vCPUs (Intel Xeon), summing to 73 min.", "VASP, r²SCAN single point, 3 runs (10 atoms, spin-polarised): from 5.5 min to 10 min (both of those: 144 k-points, light settings) on 16 vCPUs, summing to 25 min.", "The learned potential PET-OMat, finite-difference Hessian to precondition DFT's relaxation, 3 runs: from 7 s (5 atoms) to 8 s (10 atoms) on 4 vCPUs (AMD EPYC), summing to 23 s.", "VASP, r²SCAN relaxation, 3 runs (spin-polarised): from 4.9 min (5 atoms, 200 k-points, 3 steps) to 28 min (10 atoms, 120 k-points, 4 steps) on 16 vCPUs, summing to 49 min.", "VASP, r²SCAN single point with band energies (10 atoms, 256 k-points, bands at 292 k-points, spin-polarised): 60 min on 16 vCPUs (AMD EPYC).", "Together these used 41 vCPU-hours."]}}], "notes_on_the_results": {"notes": ["By their coarse meshes of k-points, the list's energies can be several meV off.", "Spins are opposed in all of the Mn–Mn pairs at 2.91 Å and in none at 4.12 Å. The spins form alternating (100) layers, 2.1 Å apart.", "This is the lowest state found from eight collinear starts. The list's distances and energies, per Mn, are from rougher runs with fewer k-points, on the structure relaxed from parallel spins. With the two compared states relaxed and with the full k-points, this state lies 135 meV per Mn below parallel spins. The list leaves out further states, from +10.5 up."]}}